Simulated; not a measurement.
{"formula": "La5Sb4S", "space_group": "I4/m", "property": "Bader charges", "method": {"name": "r²SCAN+rVV10, with Bader's analysis of the density", "program": "our DFT code", "known_error": "In our tests on over 100 crystals, our DFT code's and VASP's mean charges of an element differed by 0.01 e in the median, and by about 0.3 e at most, in perchlorates, where our DFT code's match a calculation with all the electrons."}, "notes": ["A Bader charge is not an oxidation state: in a salt it's usually smaller, and in an alloy it also counts how the atoms share the space.", "Our own script averages the atoms' charges, and gives any maximum of the density on a bond between two like atoms of a non-metal or metalloid to those atoms.", "Electrons between the atoms, as in an electride, count as an atom's unless the density has a maximum there.", "The values leave out spin–orbit coupling."], "values": {"mean_charges_e": {"La": 1.6, "Sb": -1.63, "S": -1.46}, "mean_basin_volumes_Å3": {"La": 24.2, "Sb": 43.7, "S": 33.2}}, "structure": {"cell": {"a": 10.122, "c": 6.43}, "sites": [["La", "2a", 0, 0, 0], ["La", "8h", 0.2097, 0.4022, 0], ["Sb", "8h", 0.0961, 0.6995, 0], ["S", "2b", 0, 0, 0.5]], "relaxed_in": "r²SCAN+rVV10", "starting_structure": "a calculated one from the Alexandria database"}, "ground_state": {"method": "r²SCAN+rVV10", "program": "our DFT code", "energy_above_hull_meV_per_atom": 22, "magnetic_order": "none"}, "run_times": {"this_property": ["Our DFT code, r²SCAN+rVV10 single point with Bader charges (10 atoms, 320 k-points): 16 s on 16 vCPUs (AMD EPYC)."]}}